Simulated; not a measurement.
{"formula": "Sr6CaSn(BO3)6", "space_group": "R-3", "property": "effective masses", "method": {"name": "r²SCAN without spin–orbit coupling or phonons, as the bare bands' conductivity masses, averaged over each edge's carriers at 300 K", "program": "The DFT code and BoltzTraP2 26.3.1", "known_error": "We have no test on bands as narrow as its holes', whose masses depend strongly on the functional, and whose real carriers often hop as small polarons, while in our tests the electrons' masses of 12 semiconductors were 8% off HSE06's."}, "notes": ["A carrier's mass is the harmonic mean over directions.", "The distance to the next band is the least at one k-point, among the states within 0.1 eV of the edge.", "Coordinates of k are in the reciprocal axes of the conventional cell.", "The remaining notes are on the crystal's structure and ground state.", "The gap in r²SCAN is typically 20 to 30% too narrow, by our tests."], "caution": "Some of these results are doubtful; see the notes after them.", "values": {"electron_mass_mₑ": 0.71, "electron_density_of_states_mass_mₑ": 0.68, "effective_density_of_conduction_states_at_300_K_per_cm3": 1.4e+19, "conduction_bottom_at": "Γ", "distance_to_the_next_conduction_band_eV": 1.71, "hole_mass_mₑ": 19, "hole_masses_by_direction_mₑ": {"in the ab plane": 16, "along c": 35}, "hole_density_of_states_mass_mₑ": 21, "effective_density_of_valence_states_at_300_K_per_cm3": 2.4e+21, "valence_top_at": "near k = (0.44, 0.22, 0.33)", "distance_to_the_next_valence_band_eV": 0.0}, "structure": {"cell": {"a": 12.309, "c": 9.203}, "sites": [["Sr", "18f", 0.034, 0.466, 0.3078], ["Ca", "3a", 0, 0, 0], ["Sn", "3b", 0, 0, 0.5], ["B", "18f", 0.0575, 0.1929, 0.2402], ["O", "18f", 0.0091, 0.2636, 0.188], ["O", "18f", 0.031, 0.8675, 0.1598], ["O", "18f", 0.0362, 0.1587, 0.388]], "relaxed_in": "r²SCAN", "starting_structure": "a calculated one from the Materials Cloud three-dimensional crystals database, as copied in the data set Massive Atomic Diversity"}, "ground_state": {"method": "r²SCAN", "program": "dft", "energy_above_hull_meV_per_atom": 0, "magnetic_order": "none"}, "notes_on_the_results": {"notes": ["A check of the slopes at some points suggests that the interpolation makes the holes about 9% too heavy."]}, "run_times": {"this_property": ["r²SCAN single point with band energies, 5 runs (32 atoms, 3×3×3 k-mesh): from 10 s (bands at 30 k-points) to 41 s (bands at 320 k-points) on 16 vCPUs (AMD EPYC), summing to 2.0 min.", "r²SCAN single point with band energies (32 atoms, 3×3×3 k-mesh, bands at 1 k-point): 9 s on 4 vCPUs (AMD EPYC).", "BoltzTraP2, band interpolation and Boltzmann transport (32 atoms, 7 bands, 285 irreducible k-points): 4 s on 4 vCPUs (AMD EPYC).", "Together these used 32 vCPU-minutes."]}}